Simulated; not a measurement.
{"formula": "Mg2Ag5", "space_group": "C2/c", "property": "orbital make-up of the electronic states", "method": {"name": "r²SCAN, with Löwdin's projections of the states", "program": "our DFT code", "known_error": "In our tests on 61 crystals, our DFT code and VASP agreed within 0.05 eV on a centre and 1 point on a share nine times in ten, but another choice of orbitals often changes a share by 10 to 60% of itself, and typically moves a centre by 0.1 eV, or by 0.3 for an early metal's d and 0.7 for a metal's p."}, "notes": ["Our DFT code projects the states on free atoms' orbitals, made orthogonal by Löwdin's method, and our own script averages over energy, so counts and shares are approximate.", "A shell's centre is the mean energy of the middle 80% of its filled states, over all its element's atoms, and its marks are the means around their 10% and 90% points. Its count includes its share of the bonds, so a formally empty shell has one too.", "Energies are from the Fermi level, and states are counted down to −12 eV. A shell may have gaps between its marks, so its centre is a mean and needn't be a level. Weight in a distant band can pull a mark far out, and the centre too.", "Densities of states are of both spins, and are converged to about 5%, except beside narrow peaks and in dips. Those at the Fermi level are averaged over about 0.1 eV, so beside a steep edge they take in its tail."], "caution": "Some of these results are doubtful; see the notes after them.", "values": {"filled_shells": {"Ag 4d": {"electrons_per_atom": 9.9, "centre_eV": -5.09, "lower_mark_eV": -6.2, "upper_mark_eV": -3.9}}, "states_at_the_fermi_level_per_eV_per_atom": 0.27, "mean_states_per_eV_per_atom_in_ranges_from_the_fermi_level": {"−1.5 to 0 eV": 0.28, "−0.3 to 0 eV": 0.26, "0 to 0.3 eV": 0.27, "0 to 1.5 eV": 0.28}, "shares_at_the_fermi_level_percent": {"Ag 4d": 8, "the rest": 92}, "states_at_the_fermi_level_per_eV_per_atom_of_its_element": {"Ag 4d": 0.03}}, "structure": {"cell": {"a": 13.083, "b": 4.968, "c": 7.598, "beta": 94.09}, "sites": [["Mg", "8f", 0.0774, 0.1851, 0.1044], ["Ag", "4e", 0, 0.6796, 0.25], ["Ag", "8f", 0.1416, 0.3218, 0.4625], ["Ag", "8f", 0.2128, 0.176, 0.8193]], "relaxed_in": "r²SCAN", "starting_structure": "a calculated one from the Alexandria database"}, "ground_state": {"method": "r²SCAN", "program": "our DFT code", "energy_above_hull_meV_per_atom": 22, "magnetic_order": "none"}, "notes_on_the_results": {"notes": ["Within 1.5 eV of the Fermi level the density of states, per eV and atom and averaged over about 0.1 eV, is highest (0.30) at +0.80 eV. Within 1.5 eV of the Fermi level it is lowest (0.25) at +1.30 eV.", "The rest of the states lies in shells that aren't named, such as most elements' outer s, or in no orbital, as between the atoms. At the Fermi level it is so large that the named shells are a poor description. Most metals' empty p shells aren't projected on, so their neighbours' counts and shares take in part of that weight."]}, "run_times": {"this_property": ["Our DFT code, r²SCAN single point with density of states (14 atoms, 320 k-points, 1,764-point k-mesh for the density of states): 80 s on 16 vCPUs (AMD EPYC)."]}}